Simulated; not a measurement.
{"formula": "Pd2ZrAl", "space_group": "Fm-3m", "property": "relaxed structure and ground state", "method": {"name": "revPBE", "program": "dft", "in_general": "The crystal is relaxed with density functional theory in a plane-wave PAW code, using revPBE, a GGA functional, with spin. DFT starts from a learned potential's guess (PET-MAD or PET-OMat) where that lies near the starting structure, and from the starting structure too where the guess goes far. A few collinear magnetic orders are tried wherever a moment survives, and the relaxation keeps the starting symmetry unless such an order lowers it. All this is at 0 K, for perfectly ordered crystals, without zero-point energy, spin–orbit coupling, a Hubbard U or long-range dispersion forces."}, "structure": {"cell": {"a": 6.494}, "sites": [["Pd", "8c", 0.25, 0.25, 0.25], ["Zr", "4a", 0, 0, 0], ["Al", "4b", 0.5, 0.5, 0.5]], "relaxed_in": "revPBE", "starting_structure": "a calculated one from the Materials Project", "before_relaxation": {"space_group": "Fm-3m", "cell": {"a": 6.425}, "sites": [["Pd", "8c", 0.25, 0.25, 0.25], ["Zr", "4a", 0, 0, 0], ["Al", "4b", 0.5, 0.5, 0.5]]}}, "values": {"volume_Å3_per_atom": 17.11, "density_g_per_cm3": 8.03, "formation_energy_eV_per_atom": -0.796, "band_gap_eV": 0.0, "magnetic_order": "none"}, "notes_on_the_results": {"notes": ["Relaxed Pd₂ZrAl: space group Fm-3m, 4 atoms in the primitive cell, 17.11 Å³ per atom, 8.03 g/cm³", "Neighbours: Pd has 4 Al at 2.81 Å, 4 Zr at 2.81 Å and 6 Pd at 3.25 Å. Zr has 8 Pd at 2.81 Å and 6 Al at 3.25 Å. Al has 8 Pd at 2.81 Å and 6 Zr at 3.25 Å.", "Formation energy: −0.796 eV per atom, from fcc Pd (space group Fm-3m, ferromagnetic in revPBE, unlike the real metal), hcp Zr (space group P6_3/mmc) and fcc Al (space group Fm-3m).", "Magnetism: no moments. No lower state came from starting with parallel or opposed spins.", "Band gap (revPBE): none, so it is a metal. The density of states at the Fermi level, averaged over about 0.1 eV, is 0.71 per eV per atom."]}, "run_times": {"this_calculation": ["revPBE single point, 7 runs: from 2 s (4 atoms, 5×5×5 k-mesh, spin-polarised) to 21 s (8 atoms, 256 k-points, spin-polarised, light settings) on 4 vCPUs, summing to 75 s.", "revPBE relaxation, 2 runs (4 atoms, 4 steps): 6 s (15×15×15 k-mesh) and 9 s (8×8×8 k-mesh) on 4 vCPUs.", "revPBE single point with band energies (4 atoms, 9×9×9 k-mesh, bands at 108 k-points): 16 s on 4 vCPUs (Intel Xeon).", "Together these used 7.1 vCPU-minutes."]}}